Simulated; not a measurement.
{"formula": "AgSbSeS", "space_group": "P4/mmm", "property": "plasma frequency and Fermi velocity", "method": {"name": "r²SCAN", "program": "The DFT code and BoltzTraP2 26.3.1", "known_error": "In our tests on 28 metals, its plasma frequencies missed the measured ones by 13% in the median and were mostly too high, most of all in the magnets Fe and FeSn, at 1.7 and 2.6 times the measured."}, "notes": ["BoltzTraP2 interpolated the bands from 3600 irreducible k-points. The sums over the Fermi surface are at 300 K, without spin–orbit coupling. The plasma frequency is Drude's, unscreened. All electrons are taken to have one mean free path λ, which isn't calculated. Correlations that make electrons heavier are left out.", "The remaining notes are on the crystal's structure and ground state.", "r²SCAN puts Cu's and Ag's filled d levels too high, so such a compound's gap is typically 0.6 to 1.1 eV too narrow, and can close."], "structure": {"cell": {"a": 3.943, "c": 5.699}, "sites": [["Ag", "1a", 0, 0, 0], ["Sb", "1d", 0.5, 0.5, 0.5], ["Se", "1c", 0.5, 0.5, 0], ["S", "1b", 0, 0, 0.5]], "relaxed_in": "r²SCAN", "starting_structure": "a calculated one from the Alexandria database"}, "values": {"plasma_frequency_eV": 3.38, "rms_fermi_velocity_1e5_m_per_s": 6.84, "resistivity_times_mean_free_path_1e-16_ohm_m2": 31.8, "lowest_plasma_frequency_eV": 2.42, "highest_plasma_frequency_eV": 3.77, "resistivity_times_mean_free_path_along_best_axis_1e-16_ohm_m2": 25.8, "resistivity_times_mean_free_path_along_worst_axis_1e-16_ohm_m2": 59.2}, "ground_state": {"method": "r²SCAN", "program": "dft", "energy_above_hull_meV_per_atom": 116, "magnetic_order": "none"}, "notes_on_the_results": {"notes": ["The plasma frequency is 3.77 eV in the ab plane and 2.42 along c, with a root mean square of 3.38. On their own k-mesh, these sums have 0.21 states per eV and atom at the Fermi level.", "The resistivity times λ is 25.8 × 10⁻¹⁶ Ω m² in the ab plane and 59.2 along c, with a harmonic mean of 31.8."]}, "run_times": {"this_property": ["r²SCAN single point with band energies, 7 runs (4 atoms, 490 k-points): from 11 s (bands at 90 k-points) to 25 s (bands at 540 k-points) on 4 vCPUs (Intel Xeon), summing to 1.9 min.", "r²SCAN single point with band energies, 3 runs (4 atoms, 490 k-points): from 9 s (bands at 1,326 k-points) to 20 s (bands at 1,800 k-points) on 16 vCPUs (Intel Xeon), summing to 47 s.", "BoltzTraP2, band interpolation and Boltzmann transport, 4 runs (4 atoms, 5 bands): from 9 s (90 irreducible k-points) to 20 s (1,326 irreducible k-points) on 4 vCPUs (AMD EPYC), summing to 52 s.", "BoltzTraP2, band interpolation and Boltzmann transport (4 atoms, 5 bands, 3,600 irreducible k-points): 75 s on 32 vCPUs (AMD EPYC).", "Together these used 64 vCPU-minutes."]}}